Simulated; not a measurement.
{"material": "HfO2 with Ti on 12.5% of the cation sites, as a (001) film at -2% biaxial strain", "series": ["HfO2 with n Ti on cation sites, in a cell of 32 formula units, as a (001) film at -2% strain: the number n changes", "Fluorite oxides with 4 Ti on cation sites, in a cell of 32 formula units, as a (001) film at -2% strain: the host changes", "HfO2 with 4 X on cation sites, in a cell of 32 formula units, as a (001) film at -2% strain: the element X changes", "HfO2 with 4 Ti on cation sites, in a cell of 32 formula units, as a (001) film: the strain changes"], "method": "Plane-wave PAW DFT in our DFT code, with static nuclei, in a neutral periodic cell of 32 formula units, Hf28Ti4O64. Structures were searched with the learned potential PET-MAD, which also proposed the steps, and relaxed on r²SCAN+rVV10's forces at the k-point (¼, ¼, ¼). Values in r²SCAN, PBEsol and LDA are each relaxed again in that functional, on its own lattice, and HSE06's are single points on the r²SCAN+rVV10 structures. Energies, gaps and charges are taken on four k-points that include Γ, after a search for lower electronic states, which also tries spin in the main method, and in the others if the gap is narrow. A gap is between the last filled and the first empty level there, a defect's included. The smooth cutoff is centred at 570 eV, or 510 eV in HSE06. The film is a bulk cell with no surfaces, whose plane is held at this strain from the same composition's stress-free polar phase (positive is tensile). It can stretch and shear out of that plane. The polar phase's long axis is a, its polar and spacer layers alternate along b, and its polar axis is c. Space groups are those of the pure oxides. The starting state was tested for a plateau by relaxing its atoms further, towards 0.001 eV/Å, and then its cell if they moved, and any fall of over 0.5 meV per formula unit was kept. The reversed states and any minimum on a route weren't tested so. The cations are in one fixed quasi-random arrangement. Coordinations are Hoppe's effective ones, with their weighted bond lengths. The dopants' and vacancies' sites aren't searched again in the reversed state, so it can differ in energy. Uniform reversal is a climbing elastic band on which the rows of anions along c are held in step, as is the ions' net shift along a and b. The atoms are otherwise free. A barrier is its top over the starting state. That top wasn't tested for a second unstable direction, so a lower way may lie beside it. The polarisation is half the charge that a reversal moves along c, by Berry phases. Those phases, and the images' and the reversed state's energies, are at (¼, ¼, ¼). The steepest slope is the field along c at which the band's own path would run downhill throughout. Nothing is relaxed in a field, so it only estimates the intrinsic coercive field. Real films switch by nuclei and moving walls, at lower fields. The free path holds no atoms, and its barrier depends on the cell's size. It was searched with PET-MAD, on which its way between the saddles rests. The other methods have only the saddle that is highest in the main one.", "known_errors": ["The checks against measurements give mean differences, for r²SCAN+rVV10 unless another method is named. Our marks were set beforehand. A value's is in brackets, and changes between compositions or stresses have to be within 50% of their size, with 80% going the right way.", "The polarisation by the tetragonal route, against spontaneous ones inferred from Y-doped HfO2 films: 12% off on 3 values (mark 20%). This met our marks.", "That polarisation, against √3 times the remanent one of (111) HfO2 films with Ce, Y or Zr: 2.1 times as large on 5 values (mark 20%); the changes are 46% off; 2 of 2 go the right way. This missed our marks. A remanent value counts only the part of a film that is polar and switches.", "The steepest slope of a uniform reversal's energy against its polarisation, on the route where it's least, against the coercive fields along c of (111) HfO2 films with Ce, Y or Zr: 7.7 times as large on 5 values (mark 50%). This missed our marks. Films switch by nuclei and moving walls.", "Barriers have no measured values. Other dopants weren't checked, nor the effects of vacancies or strain.", "VASP's r²SCAN+rVV10 differs by 4% on 22 barriers (of 74 meV per formula unit on average).", "In undoped crystals, on 24 barriers (of 106 meV per formula unit on average), the differences from the RPA are 5% for r²SCAN+rVV10, 7% for r²SCAN, 5% for PBEsol, 9% for LDA and 12% for HSE06.", "The free path is searched twice, the second time harder, and the lower sound one is kept. ", "Our DFT code warns that the Berry phases' mesh is coarse, but 2×2×4 k-points changed 15 polarisations by 0.3% at most.", "Another quasi-random arrangement of the dopants changed 48 uniform barriers by 11% on average, and 37 meV per formula unit at most."], "doubts": ["Some of these results are doubtful; see the notes after them."], "starting_state": {"r²SCAN+rVV10": {"a_b_c_A": [5.108, 4.878, 5.079], "angles_deg": [90.2, 89.9, 90.0], "volume_per_cation_site_A3": 31.64, "by_element": {"Ti": {"coordination": 6.4, "bond_A": 2.019, "bader_charge_e": 2.36}, "Hf": {"coordination": 6.8, "bond_A": 2.111, "bader_charge_e": 2.72}, "O": {"coordination": 3.4, "bond_A": 2.095, "bader_charge_e": -1.34}}, "mean_anion_shifts_from_fluorite_A": {"tetragonal_along_a": 0.343, "polar_along_c": 0.304, "antipolar_along_c": 0.306}, "mean_stress_in_the_plane_GPa": -10.1}, "gap_eV": {"r²SCAN+rVV10": 3.34, "HSE06": 4.62}}, "uniform_reversal": {"by the tetragonal structure": {"motion": "The threefold oxygens go back through their fluorite sites, and the same layers end polar.", "barrier_meV_per_formula_unit": {"r²SCAN+rVV10": 97.2, "r²SCAN": 91.2, "PBEsol": 90.5, "LDA": 98.3, "HSE06": 85.8}, "polarisation_uC_per_cm2": {"r²SCAN+rVV10": 62.9, "r²SCAN": 60.5, "PBEsol": 63.1, "LDA": 65.1}, "steepest_slope_as_a_field_there_and_back_MV_per_cm": {"r²SCAN+rVV10": [16.1, 27.2], "r²SCAN": [14.4, 24.8], "PBEsol": [16.1, 26.9], "LDA": [19.5, 26.7]}, "reversed_state's_energy_meV_per_formula_unit": {"r²SCAN+rVV10": 1.9, "r²SCAN": 2.1, "PBEsol": 1.8, "LDA": 1.8}, "r²SCAN+rVV10": {"tetragonal_minimum": "a distorted one, in which only 57% of the Hf and Zr that could have eight bonds keep them", "anions'_mean_travel_against_the_cations_A": 0.611, "effective_charge_of_an_anion_over_that_travel_e": -2.03, "images": {"charge_switched_uC_per_cm2": [0.0, 8.2, 17.4, 27.4, 37.9, 53.2, 68.0, 78.2, 87.5, 96.2, 108.3, 117.7, 125.9], "energy_meV_per_formula_unit": [0.0, 13.8, 42.5, 65.1, 72.2, 62.9, 52.6, 65.4, 87.2, 97.4, 71.6, 22.8, 1.9], "largest_force_left_eV_per_A": 0.03}}, "top": {"r²SCAN+rVV10": {"a_b_c_A": [5.108, 4.878, 5.106], "angles_deg": [89.7, 89.6, 90.0], "volume_per_cation_site_A3": 31.8, "by_element": {"Ti": {"coordination": 5.0, "bond_A": 1.934, "bader_charge_e": 2.34}, "Hf": {"coordination": 6.5, "bond_A": 2.101, "bader_charge_e": 2.73}, "O": {"coordination": 3.1, "bond_A": 2.077, "bader_charge_e": -1.34}}, "mean_anion_shifts_from_fluorite_A": {"tetragonal_along_a": 0.31, "polar_along_c": -0.155, "antipolar_along_c": -0.097}, "mean_stress_in_the_plane_GPa": -12.5}, "gap_eV": {"r²SCAN+rVV10": 3.43, "HSE06": 4.71}}}, "with the layers changing roles": {"motion": "The spacer layers turn polar as the polar ones turn into spacers. Halfway is the Pbcn structure, or the tetragonal one where the antipolar shift vanishes.", "barrier_meV_per_formula_unit": {"r²SCAN+rVV10": 93.1, "r²SCAN": 88.3, "PBEsol": 86.0, "LDA": 85.9, "HSE06": 83.3}, "polarisation_uC_per_cm2": {"r²SCAN+rVV10": 62.9, "r²SCAN": 60.4, "PBEsol": 63.1, "LDA": 65.1}, "steepest_slope_as_a_field_there_and_back_MV_per_cm": {"r²SCAN+rVV10": [19.9, 19.5], "r²SCAN": [18.3, 17.0], "PBEsol": [19.3, 18.9], "LDA": [20.5, 20.1]}, "reversed_state's_energy_meV_per_formula_unit": {"r²SCAN+rVV10": 0.0, "r²SCAN": -0.3, "PBEsol": 0.0, "LDA": 0.5}, "antipolar_shift_near_halfway_A": {"r²SCAN+rVV10": 0.02, "r²SCAN": 0.04, "PBEsol": 0.02, "LDA": 0.02}, "r²SCAN+rVV10": {"anions'_mean_travel_against_the_cations_A": 0.611, "effective_charge_of_an_anion_over_that_travel_e": -2.03, "images": {"charge_switched_uC_per_cm2": [0.0, 8.3, 16.0, 24.2, 32.7, 40.9, 62.4, 83.7, 92.4, 101.3, 109.6, 117.4, 125.9], "energy_meV_per_formula_unit": [0.0, 12.0, 39.9, 70.1, 88.5, 93.1, 88.4, 91.9, 87.6, 69.7, 40.5, 12.5, 0.0], "largest_force_left_eV_per_A": 0.04}}, "top": {"r²SCAN+rVV10": {"a_b_c_A": [5.108, 4.878, 5.084], "angles_deg": [90.4, 89.3, 90.0], "volume_per_cation_site_A3": 31.67, "by_element": {"Ti": {"coordination": 5.4, "bond_A": 1.967, "bader_charge_e": 2.36}, "Hf": {"coordination": 6.5, "bond_A": 2.108, "bader_charge_e": 2.73}, "O": {"coordination": 3.2, "bond_A": 2.087, "bader_charge_e": -1.34}}, "mean_anion_shifts_from_fluorite_A": {"tetragonal_along_a": 0.287, "polar_along_c": 0.096, "antipolar_along_c": 0.073}, "mean_stress_in_the_plane_GPa": -12.0}, "gap_eV": {"r²SCAN+rVV10": 3.41, "HSE06": 4.7}}}, "across the cation planes": {"motion": "The threefold oxygens go on through a plane of cations, by the Pbcm structure. That moves charge the opposite way to the other two routes.", "barrier_meV_per_formula_unit": {"r²SCAN+rVV10": 120.1, "r²SCAN": 129.3, "PBEsol": 119.3, "LDA": 119.4, "HSE06": 135.8}, "polarisation_uC_per_cm2": {"r²SCAN+rVV10": 66.0, "r²SCAN": 67.6, "PBEsol": 66.0, "LDA": 66.2}, "steepest_slope_as_a_field_there_and_back_MV_per_cm": {"r²SCAN+rVV10": [15.5, 15.1], "r²SCAN": [15.6, 15.2], "PBEsol": [16.1, 15.5], "LDA": [17.9, 16.8]}, "reversed_state's_energy_meV_per_formula_unit": {"r²SCAN+rVV10": 0.0, "r²SCAN": -0.1, "PBEsol": 0.0, "LDA": 0.1}, "r²SCAN+rVV10": {"anions'_mean_travel_against_the_cations_A": 0.662, "effective_charge_of_an_anion_over_that_travel_e": -1.97, "images": {"charge_switched_uC_per_cm2": [0.0, 9.1, 19.9, 32.4, 46.8, 63.0, 82.1, 98.7, 111.9, 122.9, 132.1], "energy_meV_per_formula_unit": [0.0, 41.8, 78.5, 108.7, 120.2, 108.4, 78.5, 42.1, 0.0], "largest_force_left_eV_per_A": 0.07}}, "top": {"r²SCAN+rVV10": {"a_b_c_A": [5.108, 4.878, 5.046], "angles_deg": [90.1, 90.1, 90.0], "volume_per_cation_site_A3": 31.43, "by_element": {"Ti": {"coordination": 5.5, "bond_A": 1.961, "bader_charge_e": 2.34}, "Hf": {"coordination": 6.3, "bond_A": 2.104, "bader_charge_e": 2.71}, "O": {"coordination": 3.0, "bond_A": 2.069, "bader_charge_e": -1.33}}, "mean_anion_shifts_from_fluorite_A": {"tetragonal_along_a": 0.367, "polar_along_c": 0.615, "antipolar_along_c": 0.616}, "mean_stress_in_the_plane_GPa": -6.8}, "gap_eV": {"r²SCAN+rVV10": 3.43, "HSE06": 4.68}}}}, "easiest_uniform_route": {"r²SCAN+rVV10": "with the layers changing roles", "r²SCAN": "with the layers changing roles", "PBEsol": "with the layers changing roles", "LDA": "with the layers changing roles", "HSE06": "with the layers changing roles"}, "lowest_free_path_found": {"search": "PET-MAD relaxed 14 paths, towards 3 reversed states. The one that was kept, by its r²SCAN+rVV10 top, began as the route across the cation planes, taken by single rows of oxygen. It has 5 high summits in PET-MAD, of which r²SCAN+rVV10 refined 1.", "barrier_meV_per_formula_unit": {"r²SCAN+rVV10": 23.8, "r²SCAN": 23.6, "PBEsol": 21.0, "LDA": 24.0, "HSE06": 24.7}, "PET-MAD": {"deepest_well_on_the_way_under_both_polar_states_meV_per_formula_unit": 66}, "r²SCAN+rVV10": {"barrier_eV_per_cell": 0.76, "barrier_over_the_lowest_uniform_one": 0.26, "rows_of_oxygen_at_the_top": {"under a fifth of the way": 0, "on their way": 3, "over four fifths of the way": 5}}, "top": {"r²SCAN+rVV10": {"a_b_c_A": [5.108, 4.878, 5.106], "angles_deg": [92.1, 90.0, 90.0], "volume_per_cation_site_A3": 31.78, "by_element": {"Ti": {"coordination": 6.2, "bond_A": 2.012, "bader_charge_e": 2.35}, "Hf": {"coordination": 6.7, "bond_A": 2.108, "bader_charge_e": 2.72}, "O": {"coordination": 3.3, "bond_A": 2.09, "bader_charge_e": -1.34}}, "mean_anion_shifts_from_fluorite_A": {"tetragonal_along_a": 0.305, "polar_along_c": 0.852, "antipolar_along_c": 0.85}, "mean_stress_in_the_plane_GPa": -8.9}, "gap_eV": {"r²SCAN+rVV10": 3.38, "HSE06": 4.66}}}, "changes": {"from": "HfO2 with Ti on 12.5% of the cation sites, as a (001) film at 0% biaxial strain", "the barrier to uniform reversal by the tetragonal structure, in meV per formula unit": {"r²SCAN+rVV10": 33.9, "LDA": 32.8, "HSE06": 34.1, "methods_agree_on_the_sign": "yes among these, but there is no value in r²SCAN", "note": "The other case's record lists a doubt on this."}, "the barrier to uniform reversal with the layers changing roles, in meV per formula unit": "Not compared, as the two cases' bands pass by different structures halfway.", "the barrier to uniform reversal across the cation planes, in meV per formula unit": {"r²SCAN+rVV10": -18.1, "r²SCAN": -23.5, "PBEsol": -19.1, "LDA": -15.3, "HSE06": -27.8, "methods_agree_on_the_sign": "yes"}, "the barrier on the lowest free path found, in meV per formula unit": {"r²SCAN+rVV10": -8.6, "PBEsol": -7.5, "LDA": -5.6, "methods_agree_on_the_sign": "yes", "note": "The other case's record lists a doubt on this."}, "the polarisation that reverses by the tetragonal structure, in μC/cm²": {"r²SCAN+rVV10": 8.5, "r²SCAN": 9.9, "PBEsol": 8.1, "LDA": 6.6, "methods_agree_on_the_sign": "yes"}, "the polarisation that reverses across the cation planes, in μC/cm²": {"r²SCAN+rVV10": -3.8, "r²SCAN": -5.2, "PBEsol": -3.2, "LDA": -1.5, "methods_agree_on_the_sign": "yes"}}, "r²SCAN+rVV10_structure_at_the_top_with_the_layers_changing_roles": {"cell_A": [[10.216, 0.0, 0.0], [0.0, 9.756, 0.0], [0.12, -0.079, 10.168]], "fractional_positions": {"Ti": "0.0131 0.9997 0.0128; 0.2401 0.5083 0.2596; 0.5138 0.4943 0.5164; 0.4901 0.7415 0.7504", "Hf": "0.0056 0.0034 0.5147; 0.9925 0.2404 0.2570; 0.9953 0.2489 0.7695; 0.0073 0.5009 0.0152; 0.0063 0.5020 0.5133; 0.9922 0.7477 0.2613; 0.9975 0.7507 0.7682; 0.2451 0.0073 0.2647; 0.2461 0.9982 0.7630; 0.2565 0.2519 0.0202; 0.2527 0.2532 0.5134; 0.2454 0.4989 0.7634; 0.2597 0.7486 0.0135; 0.2522 0.7438 0.5076; 0.5018 0.0001 0.0142; 0.5055 0.9977 0.5154; 0.5007 0.2510 0.2703; 0.4912 0.2464 0.7609; 0.5029 0.5095 0.0088; 0.4942 0.7441 0.2671; 0.7447 0.9989 0.2642; 0.7462 0.0075 0.7667; 0.7475 0.2513 0.0118; 0.7584 0.2488 0.5164; 0.7435 0.5008 0.2614; 0.7461 0.5093 0.7644; 0.7495 0.7548 0.0157; 0.7554 0.7473 0.5170", "O": "0.1461 0.1324 0.1417; 0.1050 0.1379 0.3921; 0.1472 0.1312 0.6428; 0.0973 0.1233 0.8962; 0.0941 0.3860 0.1569; 0.1705 0.3986 0.4019; 0.0958 0.3821 0.6513; 0.1513 0.3767 0.9015; 0.1488 0.6307 0.1432; 0.0988 0.6366 0.3913; 0.1492 0.6294 0.6408; 0.1048 0.6288 0.8906; 0.0903 0.8883 0.1498; 0.1555 0.8886 0.4044; 0.0950 0.8853 0.6550; 0.1582 0.8827 0.9063; 0.3971 0.1310 0.1426; 0.3564 0.1211 0.3930; 0.3946 0.1087 0.6452; 0.3495 0.1151 0.8960; 0.3391 0.3806 0.1602; 0.4200 0.3686 0.4181; 0.3438 0.3583 0.6569; 0.4031 0.3660 0.9024; 0.3950 0.6275 0.1372; 0.3435 0.6150 0.3780; 0.4057 0.6083 0.6363; 0.3530 0.6151 0.8898; 0.3466 0.8767 0.1482; 0.4019 0.8635 0.4061; 0.3431 0.8496 0.6592; 0.4158 0.8577 0.8959; 0.6479 0.1314 0.1447; 0.6054 0.1263 0.3932; 0.6440 0.1285 0.6412; 0.5987 0.1407 0.8945; 0.5913 0.3863 0.1522; 0.6605 0.3801 0.4034; 0.5938 0.3850 0.6498; 0.6539 0.3961 0.9060; 0.6443 0.6304 0.1396; 0.5943 0.6195 0.3946; 0.6455 0.6298 0.6396; 0.5970 0.6467 0.8833; 0.5926 0.8826 0.1537; 0.6513 0.8750 0.4017; 0.5890 0.8761 0.6604; 0.6648 0.9021 0.9149; 0.9010 0.1011 0.1357; 0.8548 0.1162 0.3915; 0.8965 0.1219 0.6429; 0.8503 0.1304 0.8878; 0.8425 0.3540 0.1582; 0.9136 0.3608 0.4052; 0.8456 0.3697 0.6544; 0.9003 0.3760 0.9030; 0.8949 0.6098 0.1429; 0.8495 0.6159 0.3920; 0.8985 0.6230 0.6415; 0.8526 0.6317 0.8893; 0.8394 0.8526 0.1623; 0.9049 0.8658 0.4043; 0.8442 0.8690 0.6546; 0.9138 0.8801 0.9099"}}, "notes_on_the_results": {"doubts": ["In PET-MAD the free path passes through a structure 66 meV per formula unit below both polar states. The barrier that is given counts from the start, and the climb out of that structure is larger."]}, "run_times": ["tighter r²SCAN+rVV10 relaxations of the phases in our DFT code, 7 runs (96 atoms): 65 to 169 s each on 8 vCPUs (AMD EPYC 9755, Intel Xeon, Intel Xeon 6975P-C).", "one route's r²SCAN+rVV10 relaxations and elastic bands in our DFT code, with starts and steps from PET-MAD, 4 runs (96 atoms): 821 to 1,330 s each on 8 vCPUs (AMD EPYC 9755).", "a search for paths with PET-MAD, and its r²SCAN+rVV10 saddles in our DFT code, 2 runs (96 atoms): 912 to 1,698 s each on 16 vCPUs (AMD EPYC 9755, Intel Xeon 6975P-C).", "r²SCAN+rVV10 single points in our DFT code, with a search for lower electronic states and Bader charges (96 atoms): 2,374 s on 8 vCPUs (AMD EPYC 9755).", "the phases, bands and saddle relaxed again in r²SCAN, in our DFT code, with steps from PET-MAD (96 atoms): 2,624 s on 8 vCPUs (AMD EPYC 9755).", "tighter r²SCAN relaxations of the phases in our DFT code (96 atoms): 324 s on 8 vCPUs (AMD EPYC 9755).", "r²SCAN single points in our DFT code, with a search for lower electronic states (96 atoms): 906 s on 8 vCPUs (AMD EPYC 9755).", "the phases, bands and saddle relaxed again in PBEsol, in our DFT code, with steps from PET-MAD (96 atoms): 1,452 s on 8 vCPUs (AMD EPYC 9755).", "tighter PBEsol relaxations of the phases in our DFT code (96 atoms): 296 s on 8 vCPUs (AMD EPYC 9755).", "PBEsol single points in our DFT code, with a search for lower electronic states (96 atoms): 250 s on 8 vCPUs (AMD EPYC 9755).", "the phases, bands and saddle relaxed again in LDA, in our DFT code, with steps from PET-MAD (96 atoms): 2,223 s on 8 vCPUs (AMD EPYC 9755).", "tighter LDA relaxations of the phases in our DFT code (96 atoms): 282 s on 8 vCPUs (AMD EPYC 9755).", "LDA single points in our DFT code, with a search for lower electronic states (96 atoms): 241 s on 8 vCPUs (AMD EPYC 9755).", "HSE06 single points in our DFT code, with a search for lower electronic states (96 atoms): 86 s on one H100.", "r²SCAN+rVV10 single points in our DFT code, with a search for lower electronic states and Berry phases (96 atoms): 2,828 s on 8 vCPUs (AMD EPYC 9755).", "r²SCAN single points in our DFT code, with a search for lower electronic states and Berry phases (96 atoms): 3,186 s on 8 vCPUs (AMD EPYC 9755).", "PBEsol single points in our DFT code, with a search for lower electronic states and Berry phases (96 atoms): 740 s on 8 vCPUs (AMD EPYC 9755).", "LDA single points in our DFT code, with a search for lower electronic states and Berry phases (96 atoms): 771 s on 8 vCPUs (AMD EPYC 9755)."]}